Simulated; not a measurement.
{"material": "amorphous Si₉₁B₉ at 2.336 g/cm³", "nominal_atomic_percent": {"B": 9.0, "Si": 91.0}, "how_its_cells_were_made": "Learned potentials (NEPs) cooled 6 melts of about 100 atoms (starting temperature 2300 to 2800 K) at 6 to 340 K/ps, at the stated density. Of several coolings of each, the amorphous one of lowest energy was annealed by the learned potential PET-MAD. The amorphous ones were 6 from NEP89. VASP, in r²SCAN+rVV10 without spin, then relaxed each glass's atoms at 0 K. Springs hindered gas molecules from forming while it was hot. The density is an input. So fast a quench leaves far more dangling bonds than a real film has, and the composition may really crystallise or unmix.", "cells": 6, "density": {"method": "It's an input.", "g_per_cm3": 2.34}, "pressure": {"method": "The static pressure at that density, in r²SCAN+rVV10 by our DFT code.", "known_error": "It was within 1.5 GPa of VASP's in 19 films. It depends on the quench, and isn't a prediction of a deposited film's stress.", "gpa": -0.6}, "thermal_conductivity": {"method": "Calculated by the harmonic theory of Allen and Feldman, in r²SCAN+rVV10 without spin, by our plane-wave PAW DFT code. That relaxed each cell's atoms again at its volume, to 0.003 eV/Å, and found its force constants by perturbation theory, at 500 eV and the k-point (¼, ¼, ¼). They were interpolated to 4×4×4 wavevectors. The long-ranged forces of the Born charges are left out in every cell, where the filled and empty levels at that k-point, which may be a defect's, lie within 0.5 eV, and the levels there are smeared by 0.05 eV. A mode's diffusivity sums its couplings to the others by the heat flux, and we gave that sum's delta function a Gaussian's standard deviation of 1 to 1.2 meV, which is four spacings of the lower half of the modes. The modes have Bose–Einstein statistics, and the structure is frozen at every temperature. Anharmonicity, the long free paths of sound waves, any electrons' heat and a film's interfaces are left out.", "known_error": "It failed its check, and can read far too low. For 17 films of silicon nitride, silicon and carbon at room temperature, it gave a median 0.7 of the measured value, and 0.4 to 1.0 for eight in ten. It told them apart no better than one constant does. Hydrogenated silicon came out at a third of the measured value, and a bulk diamond-like carbon at under a tenth. Three carbon films read 0.8 to 1.5 at room temperature, and 0.4 to 0.9 at 100 K.", "numerical_tests": "In tests on ten networks' cells, more k-points moved the value at 300 K by 1% or less, and the Born charges' forces by up to 3%. Twice the atoms raised silicon's by 11%. VASP's force constants, with our own sum, agreed within about 1% in one cell.", "cautions": ["Some of these results are doubtful; see the notes after them."], "at_300_k_w_per_m_k": 0.798, "its_standard_error_over_the_cells": 0.01, "by_cell_at_300_k_w_per_m_k": {"1": 0.761, "2": 0.809, "3": 0.796, "4": 0.83, "5": 0.83, "6": 0.764}, "thermal_diffusivity_at_300_k_mm2_per_s": 0.457, "by_temperature_w_per_m_k": {"100 K": 0.475, "150 K": 0.629, "200 K": 0.716, "250 K": 0.767, "300 K": 0.798, "400 K": 0.833, "500 K": 0.85, "600 K": 0.86}, "notes_on_the_results": {"cautions": ["In cells 2, 3, 4, 5 and 6, halving or doubling the Gaussian changes the value at 300 K by 11 to 14%.", "In every cell, halving or doubling the Gaussian changes the value at 100 K by 13 to 21%."]}}, "minimum_thermal_conductivity": {"method": "Cahill and Pohl's formula, for comparison, with the speeds of sound from Voigt's averages of VASP's r²SCAN+rVV10 elastic constants. For those a learned potential proposed how the ions follow a strain.", "known_error": "For 17 films, the value at 300 K was a median 0.75 of the measured one, and 0.55 to 1.5 for eight in ten. It told them apart no better than one constant does.", "longitudinal_and_transverse_speeds_km_per_s": [7.93, 4.6], "at_300_k_w_per_m_k": 1.1, "at_high_temperature_w_per_m_k": 1.3}, "thermodynamics": {"method": "Our harmonic sums over the same r²SCAN+rVV10 modes of our DFT code, at constant volume.", "known_error": "They weren't checked against measurements. They leave out anharmonicity, expansion, the glass transition and the configurational entropy.", "heat_capacity_j_per_g_k": {"100 K": 0.299, "150 K": 0.472, "200 K": 0.6, "250 K": 0.688, "300 K": 0.748, "400 K": 0.821, "500 K": 0.86, "600 K": 0.882}, "vibrational_entropy_at_300_k_j_per_k_and_mole_of_atoms": 20.0, "zero_point_energy_mev_per_atom": 61.5}, "vibrations": {"method": "Our sums over the same harmonic r²SCAN+rVV10 modes and Allen–Feldman diffusivities of our DFT code, with the cells pooled. A participation ratio is 1 where all atoms share a mode's energy equally.", "known_error": "They weren't checked against measurements. In four cells of various glasses, VASP's wavenumbers agreed within about 5 cm⁻¹ (root mean square). So small a cell describes the lowest band poorly, and overstates a localised mode's participation ratio.", "columns": ["per cent of the modes", "their mean diffusivity in mm²/s", "per cent of the conductivity at 300 K", "their mean participation ratio at Γ"], "by_wavenumber_per_cm": {"0 to 100": [3.8, 1.681, 17.6, 0.41], "100 to 200": [27.3, 0.59, 42.4, 0.55], "200 to 300": [12.5, 0.692, 21.1, 0.46], "300 to 400": [18.5, 0.319, 13.0, 0.44], "400 to 500": [25.4, 0.113, 5.5, 0.33], "500 to 600": [6.9, 0.026, 0.3, 0.09], "600 to 700": [3.4, 0.006, 0.0, 0.03], "700 to 800": [1.6, 0.003, 0.0, 0.02], "800 to 900": [0.3, 0.0, 0.0, 0.02], "900 to 1000": [0.2, 0.0, 0.0, 0.02], "1000 to 1100": [0.1, 0.0, 0.0, 0.02], "1100 to 1200": [0.1, 0.0, 0.0, 0.02]}}, "run_times": ["r²SCAN+rVV10 relaxation, perturbation theory and Allen–Feldman sums in our DFT code, 6 runs (97 to 104 atoms): 595 to 1,854 s each on 16 vCPUs (AMD EPYC)."]}